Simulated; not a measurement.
{"formula": "RbAgRe2O8", "space_group": "C2/m", "property": "band gap", "method": {"name": "HSE06, without phonons or spin–orbit coupling, but for the values that name the coupling", "program": "dft"}, "notes": ["The change that spin–orbit coupling makes to the gap is from HSE06 made self-consistent with it.", "Coordinates of k are in the reciprocal axes of the conventional cell."], "caution": "The crystal's structure or ground state is in some doubt; see the notes after the results.", "structure": {"cell": {"a": 10.642, "b": 5.812, "c": 7.234, "beta": 113.5}, "sites": [["Rb", "2a", 0, 0, 0], ["Ag", "2d", 0, 0.5, 0.5], ["Re", "4i", 0.2159, 0, 0.6794], ["O", "4i", 0.1601, 0, 0.4201], ["O", "4i", 0.3929, 0, 0.7854], ["O", "8j", 0.1516, 0.2416, 0.7532]], "relaxed_in": "r²SCAN", "starting_structure": "a calculated one from the Alexandria database"}, "values": {"band_gap_eV": 4.22, "gap_type": "indirect", "valence_top_at": "zone-boundary point k = (0.5, 0.5, 0)", "conduction_bottom_at": "zone-boundary point k = (0.5, 0.5, −0.5)", "least_direct_gap_eV": 4.25, "least_direct_gap_at": "zone-boundary point k = (0.5, 0.5, −0.5)", "band_gap_with_spin_orbit_eV": 4.16, "least_direct_gap_with_spin_orbit_eV": 4.19}, "ground_state": {"method": "r²SCAN", "program": "dft", "energy_above_hull_meV_per_atom": 39, "band_gap_eV": 2.99, "band_gap_with_spin_orbit_eV": 2.93, "magnetic_order": "none"}, "notes_on_the_results": {"notes": ["The remaining notes are on the crystal's structure and ground state.", "The crystal's relaxation moved far from the starting structure."], "on_the_method": {"known_error": "In our tests on 35 oxides of early transition metals to which it gave over 4 eV, HSE06's gap was always wider than the measured one, mostly an edge of absorption, by 1.0 eV on average."}}, "run_times": {"this_property": ["HSE06 single point with band energies, 2 runs (12 atoms): 8 s (48 k-points, bands at 4 k-points) and 21 s (3×3×3 k-mesh, bands at 2 k-points) on 16 vCPUs.", "HSE06+SOC single point with band energies (12 atoms, 3×3×3 k-mesh, bands at 2 k-points): 37 s on 16 vCPUs (AMD EPYC).", "Together these used 18 vCPU-minutes."]}}